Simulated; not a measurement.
{"formula": "In4Sn2Bi5", "space_group": "C2/m", "property": "Bader charges", "method": {"name": "r²SCAN+rVV10, with Bader's analysis of the density", "program": "our DFT code", "known_error": "In our tests on over 100 crystals, our DFT code's and VASP's mean charges of an element differed by 0.01 e in the median, and by about 0.3 e at most, in perchlorates, where our DFT code's match a calculation with all the electrons."}, "notes": ["Sites are numbered by element in the order of the structure's list, and are given only where an element's atoms differ by 0.05 e or more.", "A Bader charge is not an oxidation state: in a salt it's usually smaller, and in an alloy it also counts how the atoms share the space.", "Our own script averages the atoms' charges, and gives any maximum of the density on a bond between two like atoms of a non-metal or metalloid to those atoms.", "Electrons between the atoms, as in an electride, count as an atom's unless the density has a maximum there.", "The values leave out spin–orbit coupling."], "caution": "The crystal's structure or ground state is in some doubt; see the notes after the results.", "structure": {"cell": {"a": 9.415, "b": 8.496, "c": 8.909, "beta": 107}, "sites": [["In", "4i", 0.258, 0, 0.3777], ["In", "4i", 0.3437, 0, 0.06], ["Sn", "4i", 0.2958, 0, 0.7215], ["Bi", "2a", 0, 0, 0], ["Bi", "8j", -0.0233, 0.2345, 0.2922]], "relaxed_in": "r²SCAN+rVV10", "starting_structure": "a calculated one from the Alexandria database"}, "values": {"mean_charges_e": {"In": 0.25, "Sn": 0.03, "Bi": -0.21}, "charges_of_unlike_sites_e": {"Bi1": -0.13, "Bi2": -0.23}, "mean_basin_volumes_Å3": {"In": 27.1, "Sn": 28.9, "Bi": 35.0}}, "ground_state": {"method": "r²SCAN+rVV10", "program": "our DFT code", "energy_above_hull_meV_per_atom": 101, "magnetic_order": "none"}, "notes_on_the_results": {"notes": ["The remaining notes are on the crystal's structure and ground state.", "The crystal's relaxation moved far from the starting structure."]}, "run_times": {"this_property": ["Our DFT code, r²SCAN+rVV10 single point with Bader charges (11 atoms, 300 k-points): 28 s on 16 vCPUs (Intel Xeon)."]}}